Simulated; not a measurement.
{"film": "amorphous InGaZnO₄ (cooled at 270 K/ps)", "defect": "one added H", "method": "Plane-wave PAW DFT in VASP 6.6.1, with the potentials In_d, Ga_d_GW, Zn, O and H, at 450 eV, in a periodic amorphous cell of about 72 metal atoms, made self-consistent at the one k-point (¼, ¼, ¼). Each run begins with a rough one in PBEsol, which in a charged cell gives a BRMIX warning, as it starts from neutral atoms. Every run is a single point at a structure that r²SCAN relaxed in our DFT code, in a cell that a learned potential had quenched. A defect's structure is a minimum from a search about one site. It needn't be the lowest there, nor its charge the stable one. The cell has one defect for about 100 O, and a uniform background cancels any charge. Its O are matched to the perfect film's by the least movement, which also names any vacant site, and a distance from the defect is from the nearest of that site and its H. The O K edge is the absorption of X-rays by one O's 1s electron, in the dipole approximation, as the mean of three polarisations. The cell is made self-consistent, without spin, with a whole 1s electron or half of one taken from that O and from the cell, in the meta-GGA r²SCAN or LAK. With that density held, the empty levels are found at four special k-points. A line's energy is its level, plus the cost in total energy of the whole hole in the same functional, plus one constant for each method, which puts crystalline ZnO's highest peak at 537.6 eV, the median of seven published spectra, which span 1.1 eV. Lines are Gaussians, 1 eV wide at half height, and there are no vibrations or excitations of a second electron. Everything is for 528 to 548 eV. The edge is where the cross-section first reaches 0.25 Mb, the mean energy is weighted by it, and a peak is a maximum that stands out by 3% of the highest. An initial-state shift is the depth of r²SCAN's 1s level with no hole, less the mean in the perfect cell. For that, the levels of the half of the atoms that lie furthest from the defect are aligned with the perfect cell's. The O is the hydroxyl's, or at a vacancy the one within 4 Å whose level the vacancy changes most, up or down. It's compared with the O at the same site of the perfect film. A film's spectrum would be the mean over all its O. The initial-state shifts aren't corrected for the charged defect's periodic images or background. In, Ga and Zn count as bonded to O within 2.65, 2.35 and 2.5 Å, and to H within 2.45, 2.2 and 2.25, and H to O within 1.3.", "film's_making": "The film is modelled by 8 cubic, periodic and stoichiometric cells of 168 atoms, with no surface and no hydrogen of their own. A learned potential cooled each from a melt, at 270 K/ps from 1,900 to 700 K, at no pressure. r²SCAN relaxed the cells to zero pressure, though a cube keeps a shear stress of about 1 GPa, and aged them: it put a vacancy (neutral, and +2) or a proton at each O, or a hydride beside each metal atom, relaxed, undid that and relaxed again, and kept any form that was over 0.04 eV lower with no O–O or metal–metal bond. A wider search can still find lower ones. A sputtered or ALD film isn't made so, and its structure may differ.", "known_errors": "At three sites in r²SCAN with a whole hole, a 3×3×3 mesh in place of the four k-points changed the cross-section by 1% on average, and moved the edge and peaks by at most 0.1 eV, though a faint peak can come or go. No larger cell was tried, and no second code has repeated a spectrum.", "lab_check": "Six measured peaks of crystalline β-Ga₂O₃, In₂O₃ and Mg(OH)₂ were compared with our nearest ones. On the scale that we had fixed beforehand, from the highest peaks of ZnO and MgO, r²SCAN's with a whole hole were 1.0 eV off on average, or 30% of the peaks' spacing, which misses our bar of 15%. That matched different peaks of MgO, so after seeing the spectra we set the scale here on ZnO alone. On it the miss is 0.5 eV (15%) with a whole hole in either functional, which is no fresh test. Half a hole does as well on the oxides, but gives no separate first peak in the hydroxide. The heights weren't checked, and we found no measured spectrum of a film like these or of a defect.", "series": "O K edges: added H atoms in amorphous InGaZnO₄ (cooled at 270 K/ps)", "cell": {"name": "cell 3, site 167", "atoms_with_no_defect": "In24 Ga24 Zn24 O96", "side_Å": 13.01, "film's_density_g/cm³": 5.75}, "charge": "+1", "hydrogen_is": "a hydroxyl", "atoms_within_4_Å_of_the_defect_or_described_below,_by_their_numbers_in_this_cell,_xyz_in_Å": "H 168: 0.00 0.00 0.00; O 136: -0.26 -0.81 0.55; O 155: 0.27 1.24 -0.91; Zn 69: -1.01 -1.92 -0.93; In 5: 2.30 0.76 -0.82; Ga 41: 0.86 -1.65 1.82; O 97: 2.34 -1.28 -0.82; O 128: -1.53 -0.65 -2.24; In 7: -1.47 0.31 2.40; O 167: -0.61 2.14 1.85; In 20: -1.39 2.56 -0.15; O 139: -2.84 0.94 0.66; O 77: 2.57 1.44 1.15; In 10: -0.47 1.31 -2.86; O 157: 0.31 -0.51 3.19; Zn 65: 1.19 2.73 1.84; In 8: -3.36 0.05 -1.23; O 85: -2.40 1.90 -1.90; O 165: 2.70 -1.49 1.95; O 78: -3.06 -1.98 -0.44; O 118: -2.52 -1.39 2.50; O 156: 0.22 -3.36 1.93; O 109: -0.41 -3.75 -1.02", "O": "atom 136", "is": "a hydroxyl's O", "neighbours_(and_how_many_O_each_metal_has)": "Ga at 1.89 Å (4 O), Zn at 2.00 Å (4 O), In at 2.48 Å (6 O); H at 1.017 Å", "from_the_defect_Å": 1.02, "in_the_perfect_film": "Ga at 1.86 Å (4 O), Zn at 1.96 Å (4 O), In at 2.31 Å (6 O), In at 2.35 Å (5 O)", "moved_from_there_Å": 0.32, "initial-state_shift_in_r²SCAN_eV": 0.75, "of_which_the_change_from_the_perfect_film_eV": 0.86, "absorption_in_the_perfect_film": {"cross-section_in_Mb_at_every_0.5_eV_from_528_eV": {"r²SCAN, whole hole": "0.00 0.00 0.00 0.00 0.00 0.01 0.03 0.07 0.17 0.36 0.61 0.79 0.88 0.91 1.01 1.12 1.07 0.98 0.90 0.88 0.88 0.81 0.66 0.51 0.43 0.39 0.40 0.43 0.43 0.37 0.32 0.29 0.27 0.27 0.29 0.32 0.35 0.32 0.29 0.27 0.27", "r²SCAN, half a hole": "0.00 0.00 0.00 0.00 0.01 0.02 0.05 0.11 0.21 0.37 0.51 0.62 0.70 0.81 1.03 1.19 1.17 1.12 1.14 1.22 1.18 1.06 0.87 0.69 0.59 0.55 0.59 0.63 0.55 0.45 0.39 0.35 0.32 0.33 0.36 0.40 0.39 0.34 0.31 0.30 0.31", "LAK, whole hole": "0.00 0.00 0.00 0.00 0.00 0.01 0.03 0.08 0.19 0.37 0.58 0.75 0.85 0.91 1.05 1.14 1.05 0.93 0.85 0.82 0.82 0.77 0.63 0.49 0.42 0.39 0.40 0.43 0.43 0.37 0.31 0.28 0.26 0.27 0.29 0.32 0.34 0.32 0.28 0.26 0.27"}, "peaks_in_eV_(and_Mb)": {"r²SCAN, whole hole": "535.5 (1.12), 541.7 (0.44), 546.0 (0.35)", "r²SCAN, half a hole": "535.6 (1.19), 537.6 (1.22), 541.4 (0.63), 545.6 (0.41)", "LAK, whole hole": "535.5 (1.14), 541.7 (0.44), 546.0 (0.34)"}, "edge_eV": {"r²SCAN, whole hole": 532.23, "r²SCAN, half a hole": 532.12, "LAK, whole hole": 532.2}, "mean_energy_eV": {"r²SCAN, whole hole": 538.28, "r²SCAN, half a hole": 538.6, "LAK, whole hole": 538.27}}, "absorption_with_the_defect": {"cross-section_in_Mb_at_every_0.5_eV_from_528_eV": {"r²SCAN, whole hole": "0.00 0.00 0.00 0.00 0.00 0.00 0.00 0.00 0.01 0.03 0.08 0.17 0.30 0.48 0.68 0.75 0.73 0.85 1.06 1.10 0.95 0.86 1.02 1.26 1.38 1.25 1.00 0.78 0.63 0.54 0.47 0.40 0.35 0.37 0.38 0.38 0.37 0.36 0.35 0.33 0.31", "r²SCAN, half a hole": "0.00 0.00 0.00 0.00 0.00 0.00 0.00 0.01 0.02 0.05 0.09 0.16 0.25 0.40 0.58 0.64 0.64 0.78 0.96 0.97 0.89 0.89 0.94 0.95 0.92 1.03 1.23 1.36 1.33 1.17 0.88 0.62 0.56 0.57 0.54 0.50 0.47 0.46 0.44 0.41 0.38", "LAK, whole hole": "0.00 0.00 0.00 0.00 0.00 0.00 0.00 0.00 0.01 0.03 0.07 0.15 0.27 0.44 0.65 0.74 0.75 0.86 1.05 1.08 0.94 0.84 0.98 1.27 1.38 1.21 0.96 0.76 0.62 0.54 0.48 0.42 0.36 0.36 0.37 0.36 0.37 0.36 0.35 0.34 0.31"}, "peaks_in_eV_(and_Mb)": {"r²SCAN, whole hole": "537.3 (1.12), 540.0 (1.38)", "r²SCAN, half a hole": "537.3 (0.99), 541.6 (1.37)", "LAK, whole hole": "537.3 (1.10), 539.9 (1.38)"}, "edge_eV": {"r²SCAN, whole hole": 533.83, "r²SCAN, half a hole": 534.02, "LAK, whole hole": 533.92}, "mean_energy_eV": {"r²SCAN, whole hole": 539.81, "r²SCAN, half a hole": 540.51, "LAK, whole hole": 539.83}}, "change_from_the_perfect_film_eV": {"edge": {"r²SCAN, whole hole": 1.6, "r²SCAN, half a hole": 1.89, "LAK, whole hole": 1.72}, "mean energy": {"r²SCAN, whole hole": 1.53, "r²SCAN, half a hole": 1.91, "LAK, whole hole": 1.57}}, "run_times": ["r²SCAN ground state, with core levels and field gradients, in VASP, 2 runs (168 to 169 atoms): 626 to 701 s each on 16 vCPUs (AMD EPYC, Intel Xeon).", "r²SCAN single point with a core hole, and its absorption at that density, in VASP, 2 runs (168 to 169 atoms): 2,235 to 2,943 s each on 16 vCPUs (AMD EPYC, Intel Xeon).", "r²SCAN single point with half a core hole, and its absorption at that density, in VASP, 2 runs (168 to 169 atoms): 2,060 to 2,162 s each on 16 vCPUs (AMD EPYC).", "LAK single point with a core hole, and its absorption at that density, in VASP, 2 runs (168 to 169 atoms): 2,781 to 3,157 s each on 16 vCPUs (AMD EPYC, Intel Xeon).", "LAK ground state, with core levels and field gradients, in VASP, 2 runs (168 to 169 atoms): 516 to 549 s each on 16 vCPUs (Intel Xeon)."]}